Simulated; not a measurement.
{"what": "Modifying a surface, as before an etch: added HCl, on bare Si₀.₅Ge₀.₅(100), with buckled dimers (p(2×2))", "coverage": "8 HCl molecules in the cell, which is 6.5 per nm², or 1 for each (1×1) cell of the unreconstructed face", "series": "The coverage changes, through 1, 2, 4, 6 and 8 in the cell.", "method": "Plane-wave PAW DFT in our DFT code, with a smooth cutoff centred on 570 eV, a Γ-centred 3×3 mesh, a dipole correction, and Gaussian smearing of 0.02 eV, extrapolated to zero. Slabs and gases were relaxed in r²SCAN+rVV10. RPBE, rev-vdW-DF2 and HSE06 are single points on the r²SCAN+rVV10 structures and lattice, and of those only rev-vdW-DF2 has dispersion. The cell keeps the untreated lattice, so a modified layer can be strained. Energies have no zero-point, thermal or spin–orbit terms, and none is a barrier. Each slab's energy had a search for lower electronic states, spin-polarised ones included (a lighter one in HSE06). Each gas is the lowest of a few shapes, in each functional's own lowest spin, which needn't be the measured ground state.", "starting_surface": "Ge₂₈H₁₆Si₂₈, over 122.5 Å². The slab was cut from the bulk crystal, with 7 atomic layers and an H-capped back. The lowest 2 layers and their H are held. The alloy is one random arrangement, with each layer half Ge and every dimer Si–Ge, whereas Ge gathers at a real face.", "search": "Basin hopping with short anneals, on the learned potentials PET-MAD-XS and PET-MAD-S (1.6), which have no spin, tried 16,033 structures, with the added atoms on the surface, in its bonds and beneath it. From the lowest, 400 more were tried on another learned potential. The lowest structures with other added elements were also tried here, first on a learned potential. The surface's own atoms could move, but none was added or lost. A structure didn't count if a molecule had come off (but for a hydride that hydrogen bonds hold), if two like added atoms had bonded, if one lay among the held atoms, or if it stood over 6 Å above the starting top. In a rebuilt layer Si and Ge could change places, so its mean, and its step from a plain overlayer, can include that gain. DFT calculated 20 of them and relaxed 15, with PET-MAD-S choosing the optimiser's steps. The lowest in this cell needn't be the real surface's form, nor one that it can reach.", "known_errors": "This kind's check against measurements passed for structures, and missed for energies and levels. In r²SCAN+rVV10, 25 bond lengths of adatoms on metals, Si and Ge were off by a mean 1.3% (0.03 Å), and the commonest site was right in all 30 layers, though for I on Ni(100) the lowest structure was a rebuilt one, and not the measured overlayer. It overbound H, O, Cl and I on metals by a mean 12% of the bond to the free atom (0.41 eV in 14 cases, against a mark of 8%), and by 28% in the four with a halogen. On those 14, rev-vdW-DF2 erred by 12% and RPBE by 5%. They take the lowest calculated coverage, which can be below the measured one. In r²SCAN+rVV10, eight changes of a work function, ionisation energy or electron affinity were off by a mean 38% (0.51 eV, against a mark of 25%), and 11 of 12 measured signs were right. The largest error was 87% (2.6 eV), for O on diamond, where the search found a rebuilt layer that the real surface needn't have. No binding energy was checked on a semiconductor. Against nine measured enthalpies of reactions among main-group gases, the bare electronic energies were off by a mean 2% (0.16 eV) in r²SCAN+rVV10, 8% in RPBE, 5% in rev-vdW-DF2 and 2% in HSE06. Against four of tungsten's fluorides, which also lack spin–orbit coupling, r²SCAN+rVV10 overbound by a mean 7% (0.9 eV). Removal energies haven't been checked against measurements, and aren't etch rates. They can jump by several eV between coverages, with how well the hole heals. Of about 1,600 whose remaining atoms another calculation also reached, a fifth were over 10% lower with the rest in its lowest known form. RPBE's removal energies can be far below the others'. In one test each on Si, TiN and HfO₂, relaxing the slabs in RPBE at its own volume raised them by 1, 5 and 19% (up to 0.65 eV), which closed under a fifth of that difference. A second search, twice as hard and from another seed, ended over 0.05 eV a cell above or below the first in 3 of 78 plain overlayers, and in 33 of 76 rebuilt layers. Those 33 differed by a median 3% of the mean reaction energy (0.04 eV), and four by over 10%. On the same structures and one k-point, VASP differed from our DFT code by a mean 0.7% in both 173 reaction energies (0.01 eV) and 100 removal energies (0.03 eV). Lower structures can still have been missed. A rebuilt layer's shift of levels depends on the structure that its search ended in, which all the methods share. In 76 such layers a second search moved it by a mean 22% (0.24 eV) in r²SCAN+rVV10, and by up to 2 eV, with a change of sign. It moved 78 plain overlayers' shifts by a mean 4%, and seven of those by 0.05 to 0.5 eV.", "lowest_structure_in_r²SCAN+rVV10": "Back bonds broken in the cell: 7. Added atoms that lie beneath a neighbour: 0. Atoms other than H, N, O, S and halogens that lie over 1.2 Å from the starting places that they best match: 1 Ge (up to 4.1 Å) and 2 Si (up to 5.9 Å; 2 lifted by over 1.5 Å, and at most 3.5). Still whole: 0 of the 8 HCl. New bonds among the surface's own atoms: 2 Ge–Ge and 1 Ge–Si.", "reaction_energies_eV (negative is downhill)": [{"reaction": "HCl(g) → HCl(surface, split or whole)", "mean_from_the_starting_surface": {"r²SCAN+rVV10": -1.77, "RPBE": -1.17, "rev-vdW-DF2": -1.54, "HSE06": -1.55}, "methods_on_its_sign": "they agree", "mean_from_6_to_8_in_the_cell": {"r²SCAN+rVV10": -0.98, "RPBE": -0.54, "rev-vdW-DF2": -0.89, "HSE06": -0.75}}], "taking_off_an_atom": {"about": "The energy to take one atom of the surface into the gas, alone or with ligands from within 5 Å. PET-MAD-S ranked up to 12 unlike atoms that have enough within that reach, mostly with only their own and the nearest others, and DFT relaxed what the easiest of those left behind. That had no further search, so each value is an upper bound on its reaction's energy in this cell. A lone atom was taken from a modified site. Bonds and moves are net changes, since a like atom can drop into the hole. Only these products were tried.", "from_this_surface": [{"leaves_as": "SiCl₃(g)", "its_unpaired_electrons_in_r²SCAN+rVV10": 1, "energy_eV": {"r²SCAN+rVV10": 2.89, "RPBE": 1.88, "rev-vdW-DF2": 2.82, "HSE06": 2.45}, "methods_on_the_sign": "they agree", "bonds_cut": {"Ge–Si": 1}, "its_ligands": "It had 3 of its 3 ligands already.", "atoms_tried": 6, "largest_move_of_the_rest_Å": 0.17}, {"leaves_as": "GeH(g)", "its_unpaired_electrons_in_r²SCAN+rVV10": 1, "energy_eV": {"r²SCAN+rVV10": 4.3, "RPBE": 3.28, "rev-vdW-DF2": 3.99, "HSE06": 3.93}, "methods_on_the_sign": "they agree", "bonds_cut": {"Ge–Ge": 1, "Ge–Si": 3, "Si–H": 1}, "net_bonds_gained_by_the_rest": {"Si–Si": 2}, "its_ligands": "It had none of its 1 ligand, and took 1 from other atoms.", "atoms_tried": 7, "largest_move_of_the_rest_Å": 2.64}, {"leaves_as": "SiCl₄(g)", "its_unpaired_electrons_in_r²SCAN+rVV10": 0, "energy_eV": {"r²SCAN+rVV10": 2.53, "RPBE": 1.18, "rev-vdW-DF2": 2.2, "HSE06": 1.98}, "methods_on_the_sign": "they agree", "bonds_cut": {"Si–Cl": 1, "Ge–Si": 1}, "its_ligands": "It had 3 of its 4 ligands, and took 1 from other atoms.", "atoms_tried": 4, "largest_move_of_the_rest_Å": 2.32}, {"leaves_as": "GeCl₄(g)", "its_unpaired_electrons_in_r²SCAN+rVV10": 0, "energy_eV": {"r²SCAN+rVV10": 4.58, "RPBE": 3.19, "rev-vdW-DF2": 4.48, "HSE06": 3.92}, "methods_on_the_sign": "they agree", "bonds_cut": {"Ge–Ge": 1, "Ge–Si": 3, "Si–Cl": 4}, "net_bonds_gained_by_the_rest": {"Ge–Si": 1, "Si–Si": 2}, "its_ligands": "It had none of its 4 ligands, and took 4 from other atoms.", "atoms_tried": 3, "largest_move_of_the_rest_Å": 2.47}], "from_the_starting_surface": [{"leaves_as": "Si(g)", "its_unpaired_electrons_in_r²SCAN+rVV10": 2, "energy_eV": {"r²SCAN+rVV10": 5.72, "RPBE": 4.77, "rev-vdW-DF2": 5.21, "HSE06": 5.53}, "methods_on_the_sign": "they agree", "bonds_cut": {"Ge–Si": 3}, "atoms_tried": 8, "largest_move_of_the_rest_Å": 0.72}, {"leaves_as": "Ge(g)", "its_unpaired_electrons_in_r²SCAN+rVV10": 2, "energy_eV": {"r²SCAN+rVV10": 5.24, "RPBE": 4.19, "rev-vdW-DF2": 4.74, "HSE06": 4.98}, "methods_on_the_sign": "they agree", "bonds_cut": {"Ge–Ge": 3, "Ge–Si": 1}, "net_bonds_gained_by_the_rest": {"Ge–Si": 1}, "atoms_tried": 8, "largest_move_of_the_rest_Å": 2.6}]}, "the_modified_layer": {"about": "All in r²SCAN+rVV10, as means over each group. For the surface's own atoms, two numbers are the values before and after the modification. Bonds are judged by distance. A back bond joins two of the starting surface's atoms, other than H and terminal groups, and counts as broken once it's 25% longer or another atom has gone into it. ICOHP (more negative for a stronger covalent bond, and not a bond energy) and the bond order ICOBI come from our DFT code's own, still provisional projection, and compare only between bonds of the same elements. Bader's charges are left out where their basins are in doubt. Löwdin's depend on the projection, and show only trends.", "added_atoms": [{"atoms": "8 Cl, bonded to 1 Si", "height_over_those_Å": 0.81, "Bader_charge_e": -0.77, "Löwdin_charge_e": -0.21, "Cl–Si": {"length_Å": 2.052, "ICOHP_eV": -7.23, "ICOBI": 0.89}}, {"atoms": "5 H, bonded to 1 Si", "height_over_those_Å": 0.88, "Bader_charge_e": -0.66, "Löwdin_charge_e": -0.05, "H–Si": {"length_Å": 1.484, "ICOHP_eV": -6.14, "ICOBI": 0.93}}, {"atoms": "3 H, bonded to 1 Ge", "height_over_those_Å": 1.25, "Bader_charge_e": -0.28, "Löwdin_charge_e": -0.01, "H–Ge": {"length_Å": 1.531, "ICOHP_eV": -6.09, "ICOBI": 0.93}}], "lowest_and_highest_added_atom_over_the_starting_top_Å": [-2.25, 2.95], "mean_distance_to_the_nearest_like_added_atom_Å": {"H": 2.76, "Cl": 3.3}, "the_surface's_atoms": [{"atoms": "3 Ge, bonded to 1 H of the added atoms", "rise_Å": -0.26, "Bader_charge_e": [-0.01, 0.31], "change_of_Löwdin_charge_e": 0.18, "back_bonds_an_atom": {"before": 3.3, "kept": 2.3, "broken": 1.0, "new": {"Ge": 0.7}}, "kept_back_bonds": {"to": "Ge, Si", "length_Å": [2.505, 2.434], "ICOHP_eV": [-4.64, -5.25], "ICOBI": [0.852, 0.91]}}, {"atoms": "1 Si, bonded to 2 Cl of the added atoms", "rise_Å": 0.56, "Bader_charge_e": [-0.15, 1.25], "change_of_Löwdin_charge_e": 0.41, "back_bonds_an_atom": {"before": 3.0, "kept": 2.0, "broken": 1.0}, "kept_back_bonds": {"to": "Si", "length_Å": [2.327, 2.35], "ICOHP_eV": [-5.86, -5.57], "ICOBI": [0.984, 0.883]}}, {"atoms": "2 lifted Si, bonded to 3 Cl of the added atoms", "rise_Å": 3.09, "Bader_charge_e": [0.15, 2.25], "change_of_Löwdin_charge_e": 0.78, "back_bonds_an_atom": {"before": 3.5, "kept": 0.5, "broken": 3.0, "new": {"Ge": 0.5}}, "kept_back_bonds": {"to": "Ge", "length_Å": [2.443, 2.365], "ICOHP_eV": [-5.12, -5.66], "ICOBI": [0.996, 0.86]}}, {"atoms": "3 Si, bonded to 1 H of the added atoms", "rise_Å": 0.14, "Bader_charge_e": [0.1, 0.87], "change_of_Löwdin_charge_e": 0.03, "back_bonds_an_atom": {"before": 3.7, "kept": 3.0, "broken": 0.7}, "kept_back_bonds": {"to": "Ge, Si", "length_Å": [2.386, 2.374], "ICOHP_eV": [-5.41, -5.5], "ICOBI": [0.917, 0.923]}}, {"atoms": "1 Si, bonded to 2 H of the added atoms", "rise_Å": 0.81, "Bader_charge_e": [0.02, 1.63], "change_of_Löwdin_charge_e": 0.07, "back_bonds_an_atom": {"before": 3.0, "kept": 2.0, "broken": 1.0}, "kept_back_bonds": {"to": "Ge", "length_Å": [2.407, 2.418], "ICOHP_eV": [-5.45, -5.24], "ICOBI": [0.987, 0.917]}}], "broken_back_bonds_in_the_cell": 7}, "levels_eV": {"about": "The edges are the highest filled and lowest empty levels on the mesh, from the vacuum over the top face. The whole slab's are often states of its untreated back, so the upper half's take only levels with a third or more of their weight above about the starting slab's middle, and can jump by 1 eV or more as a level crosses that share. They are a thin slab's, which may be surface states, and aren't the bulk's ionisation energy or electron affinity.", "edges": {"r²SCAN+rVV10": {"before": {"whole_slab": [-5.28, -4.82], "upper_half": [-5.28, -4.82]}, "after": {"whole_slab": [-5.74, -4.12], "upper_half": [-5.74, -4.12]}}, "HSE06": {"before": {"whole_slab": [-5.42, -4.61], "upper_half": [-5.42, -4.61]}, "after": {"whole_slab": [-5.99, -3.98], "upper_half": [-5.99, -3.98]}}}, "rise_of_the_vacuum_level_over_the_held_atoms'_potential": {"r²SCAN+rVV10": 0.31, "RPBE": 0.42, "rev-vdW-DF2": 0.42, "HSE06": 0.42}}, "other_structures": {"others_that_r²SCAN+rVV10_relaxed_to_within_0.01_to_0.2_eV_a_cell": 3, "some_with_other_sites_or_bonds (which needn't be the next lowest)": [{"r²SCAN+rVV10_energy_above_this_one_eV_a_cell": 0.38, "added_atoms": "8 Cl bonded to 1 Si; 4 H bonded to 1 Ge; 4 H bonded to 1 Si. Broken bonds of the surface's own: 7. New ones: 3."}]}, "structure": {"about": "Relaxed in r²SCAN+rVV10, in Cartesian Å, and without its 40 deepest atoms.", "cell": [[11.067, 0.0, 0.0], [0.0, 11.067, 0.0], [0.0, 0.0, 29.0]], "added": ["Cl 9.26 9.21 14.49", "Cl 1.40 2.61 14.46", "Cl 4.66 3.18 14.39", "Cl 8.03 6.16 14.23", "Cl 6.15 8.75 13.42", "Cl 2.61 5.37 13.09", "H 5.53 0.81 12.85", "H 8.04 3.08 12.64", "H 10.84 5.64 12.63", "H 5.65 5.55 12.43", "Cl 9.96 1.07 12.42", "Cl 1.38 9.94 12.39", "H 4.53 10.38 11.25", "H 2.33 7.79 10.74", "H 4.86 8.99 9.54", "H 3.51 10.29 9.29"], "others": ["Si 8.06 8.01 13.36", "Si 2.92 3.35 13.33", "Si 5.02 0.69 11.46", "Ge 3.23 2.31 11.20", "Ge 10.57 6.03 11.18", "Ge 7.71 3.35 11.17", "Si 0.10 11.02 11.17", "Ge 8.80 7.77 11.13", "Si 6.04 5.10 11.07", "Ge 6.77 1.43 9.98", "Si 9.74 9.62 9.93", "Ge 1.36 6.94 9.91", "Ge 9.61 4.21 9.88", "Si 1.41 1.41 9.88", "Ge 4.23 4.10 9.87", "Si 7.05 6.79 9.80", "Ge 8.29 11.06 8.65", "Si 0.01 2.80 8.57", "Si 5.65 8.19 8.57", "Ge 2.71 5.46 8.55", "Ge 0.04 8.36 8.43", "Si 2.67 0.07 8.41", "Ge 5.54 2.76 8.36", "Si 8.33 5.50 8.35", "Si 9.70 1.40 7.25", "Ge 4.16 6.90 7.19", "Ge 6.91 9.66 7.15", "Si 1.35 4.12 7.10", "Si 1.39 9.73 7.07", "Si 6.94 4.15 7.05", "Ge 9.71 6.92 7.03", "Ge 4.10 1.38 7.01"]}, "run_times": ["r²SCAN+rVV10 relaxation of the starting surface in our DFT code, with other functionals' single points (72 atoms): 2,432 s on 16 vCPUs (Intel Xeon).", "r²SCAN+rVV10 relaxations of a gas in our DFT code, with other functionals' single points, 7 runs (1 to 5 atoms): 71 to 582 s each on 8 vCPUs (AMD EPYC).", "relaxations with the treatment undone, on the learned potential PET-MAD-S (1.6): 27 s on 16 vCPUs (Intel Xeon).", "r²SCAN+rVV10 relaxations of the surfaces that products leave behind, in our DFT code, with other functionals' single points (71 atoms): 6,464 s on 16 vCPUs (AMD EPYC).", "HSE06 single points in our DFT code, from r²SCAN+rVV10's states, 2 runs (71 to 88 atoms): 4,249 to 8,003 s each on 32 vCPUs (AMD EPYC 9755, Intel Xeon).", "basin hopping on the learned potentials PET-MAD-XS and PET-MAD-S (1.6), 2 runs (88 atoms): 1,401 to 2,975 s each on 16 vCPUs (Intel Xeon).", "random changes to structures, with no calculation, 2 runs: 6 to 7 s each on 4 vCPUs (AMD EPYC).", "relaxations with a learned potential, and not DFT, 4 runs (88 atoms): 1 to 22 s each on one shared H100.", "r²SCAN+rVV10 relaxations of a coverage's candidates in our DFT code, with other functionals' single points (88 atoms): 3,254 s on 16 vCPUs (Intel Xeon 6975P-C).", "r²SCAN+rVV10 relaxations of the surfaces that products leave behind, in our DFT code, with other functionals' single points, 2 runs (86 atoms): 1,709 to 7,331 s each on 32 vCPUs (AMD EPYC 9755).", "HSE06 single points in our DFT code, from r²SCAN+rVV10's states (86 atoms): 55 s on one H100."]}